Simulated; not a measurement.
{"formula": "Ba2RhSn6", "space_group": "P-3m1", "property": "orbital make-up of the electronic states", "method": {"name": "r²SCAN, with Löwdin's projections of the states", "program": "our DFT code", "known_error": "In our tests on 61 crystals, our DFT code and VASP agreed within 0.05 eV on a centre and 1 point on a share nine times in ten, but another choice of orbitals often changes a share by 10 to 60% of itself, and typically moves a centre by 0.1 eV, or by 0.3 for an early metal's d and 0.7 for a metal's p."}, "notes": ["Our DFT code projects the states on free atoms' orbitals, made orthogonal by Löwdin's method, and our own script averages over energy, so counts and shares are approximate.", "A shell's centre is the mean energy of the middle 80% of its filled states, over all its element's atoms, and its marks are the means around their 10% and 90% points. Its count includes its share of the bonds, so a formally empty shell has one too.", "Energies are from the Fermi level, and states are counted down to −12 eV, or −17 for Ba 5p, Sn 5s and Sn 5p. A shell may have gaps between its marks, so its centre is a mean and needn't be a level. Weight in a distant band can pull a mark far out, and the centre too.", "Densities of states are of both spins, and are converged to about 5%, except beside narrow peaks and in dips. Those at the Fermi level are averaged over about 0.1 eV, so beside a steep edge they take in its tail.", "The rest of the states lies in shells that aren't named, such as most elements' outer s, or in no orbital, as between the atoms. Most metals' empty p shells aren't projected on, so their neighbours' counts and shares take in part of that weight.", "The empty d shell of Ba is projected on for the shares, and not for the counts.", "The d shell of Ba is wide enough to take in part of the neighbours' states, so its weight at the Fermi level can be too high.", "These states are calculated without spin–orbit coupling, which would split Ba 5p and Sn 5p."], "values": {"filled_shells": {"Ba 5p": {"electrons_per_atom": 5.9, "centre_eV": -14.03, "lower_mark_eV": -14.2, "upper_mark_eV": -13.4}, "Rh 4d": {"electrons_per_atom": 8.5, "centre_eV": -2.37, "lower_mark_eV": -4.0, "upper_mark_eV": -0.9}, "Sn 5s": {"electrons_per_atom": 1.6, "centre_eV": -7.1, "lower_mark_eV": -9.7, "upper_mark_eV": -3.2}, "Sn 5p": {"electrons_per_atom": 2.8, "centre_eV": -2.71, "lower_mark_eV": -7.4, "upper_mark_eV": -0.7}}, "states_at_the_fermi_level_per_eV_per_atom": 0.38, "mean_states_per_eV_per_atom_in_ranges_from_the_fermi_level": {"−1.5 to 0 eV": 0.55, "−0.3 to 0 eV": 0.29, "0 to 0.3 eV": 0.45, "0 to 1.5 eV": 0.44}, "shares_at_the_fermi_level_percent": {"Sn 5p": 58, "Ba 5d": 15, "Rh 4d": 13, "Sn 5s": 10, "the rest": 4}, "states_at_the_fermi_level_per_eV_per_atom_of_its_element": {"Ba 5d": 0.25, "Rh 4d": 0.45, "Sn 5s": 0.058, "Sn 5p": 0.33}}, "structure": {"cell": {"a": 6.966, "c": 6.082}, "sites": [["Ba", "2d", "1/3", "2/3", 0.1759], ["Rh", "1a", 0, 0, 0], ["Sn", "6i", 0.1622, 0.8378, 0.6911]], "relaxed_in": "r²SCAN", "starting_structure": "a calculated one from the Alexandria database"}, "ground_state": {"method": "r²SCAN", "program": "our DFT code", "energy_above_hull_meV_per_atom": 56, "magnetic_order": "none"}, "notes_on_the_results": {"notes": ["Within 1.5 eV of the Fermi level the density of states, per eV and atom and averaged over about 0.1 eV, is highest (0.73) at −1.10 eV. Within 1.5 eV of the Fermi level it is lowest (0.26) at −0.15 eV."]}, "run_times": {"this_property": ["Our DFT code, r²SCAN single point with density of states, 2 runs (9 atoms, 6×6×6 k-mesh, 11×11×11 k-mesh for the density of states): 19 to 22 s each on 16 vCPUs (AMD EPYC).", "Of these, the runs added for the analysis of the shells (methods run: r²SCAN) used 5.9 vCPU-minutes.", "Of these, the runs added for the analysis of the Fermi level (methods run: r²SCAN) used 5.1 vCPU-minutes.", "A calculation may also rest on runs that weren't added for it."]}}